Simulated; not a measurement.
{"formula": "Mn", "space_group": "P4_132", "property": "surface energy and work function", "of": {"face": "(1 1 1)", "terminations": ["3 Mn, with Mn at 0.50 Å beneath it as cut", "3 Mn, with 3 Mn at 0.55 Å and 3 Mn at 1.10 Å beneath it as cut"]}, "method": {"name": "r²SCAN on a slab", "program": "dft", "known_error": "In our r²SCAN tests on four faces of Fe and Ni, work functions were 0.25 to 1.0 eV too low, and Fe's mean surface energy matched measurement; other magnets' are untested."}, "notes": ["The slab was started in the crystal's magnetic order, and no other was tried at the face.", "The surface stress is rough: in our test on one face of a metal, it went from 0.8 to 1.9 N/m with the mesh and the thickness.", "The moments are sizes, for each element's outermost atoms, however deep those lie. Each is within a sphere whose radius is about 0.4 of its atom's shortest bond, so a change in that bond at the face changes the value by that alone.", "The cut breaks 55.9 Mn–Mn (2.46 to 2.88 Å) bonds per nm², for the two new faces together.", "The slab's two sides differ, so its energy and stress are their means, and any pair of numbers is in the order of the terminations.", "The slab is bare and stoichiometric. A learned potential (PET-OMat) chose its cut and starting positions, from which r²SCAN relaxed it, with its middle held. A reconstruction may have been missed, and no other thickness was tried.", "The remaining notes are on the crystal's structure and ground state.", "A real form can lie above another if it is made at high pressure or temperature. DFT can also misrank two forms, as r²SCAN puts rutile above anatase, and hcp Co above bcc.", "r²SCAN can give a metal moments that are too large, or that the real one lacks, and can choose the wrong order.", "r²SCAN's large moments on Mn made several metals' volumes over 5% too large in our tests."], "caution": "The crystal's structure or ground state is in some doubt; see the notes after the results.", "values": {"mean_surface_energy_J_per_m2": 1.87, "work_function_eV": [4.01, 3.88], "mean_tensile_surface_stress_averaged_over_directions_N_per_m": 0.6, "outer_atoms_move_out_from_slab_middle_A": [{"Mn": 0.1}, {"Mn": -0.07}], "moment_within_spheres_of_topmost_atoms_μB": [{"Mn": 4.05}, {"Mn": 4.11}], "their_moment_within_spheres_in_the_crystal_μB": [{"Mn": 3.15}, {"Mn": 3.75}]}, "measured": ["Measured on Mn (I-43m): work function 3.8 eV (photoelectric).", "Measured on Mn (I-43m): work function 4.1 eV (photoelectric).", "Measured on Mn (I-43m): work function 3.83 eV (average of many determinations).", "Measured on Mn (I-43m): work function 3.91 eV (thermionic)."], "structure": {"cell": {"a": 6.586}, "sites": [["Mn", "8c", 0.0594, 0.0594, 0.0594], ["Mn", "12d", 0.125, 0.1975, 0.4475]], "relaxed_in": "r²SCAN", "starting_structure": "a measured one from the Crystallography Open Database", "slab": {"atoms": 60, "thickness_A": 11.4, "surface_cell": {"a": 9.27, "b": 9.34, "gamma": 119.8}}}, "ground_state": {"method": "r²SCAN", "program": "dft", "energy_above_hull_meV_per_atom": 21, "magnetic_order": "antiferromagnetic"}, "notes_on_the_results": {"notes": ["Another cut of this face gives 1.9 J/m², as the mean of its two sides.", "The remaining notes are on the crystal's structure and ground state.", "Its volume ends 13% larger than in the measured structure from which it began, which is beyond the usual error.", "The crystal lies 21 meV per atom above another structure of this formula, in space group Im-3m.", "A non-collinear magnetic order, of which none was calculated, is likely to be lower.", "In its magnetic order, a distortion strains the crystal by up to 0.9% and shifts atoms by up to 0.04 Å, which is averaged out in the structure that is given."]}, "run_times": {"this_property": ["The learned potential PET-OMat, first guess at the structure, which DFT may not use (20 atoms): 10 s on 4 vCPUs (AMD EPYC).", "The learned potential PET-OMat, screening and relaxations of candidate slabs, 3 runs (at most 96 atoms): from 77 s to 3.4 min (both of those: 1 face) on 16 vCPUs, summing to 7.2 min.", "r²SCAN relaxation in a fixed cell, 6 runs (spin-polarised, cell with vacuum): from 4.4 min (40 atoms, 36 k-points, 7 steps) to 9.5 min (60 atoms, 16 k-points, 7 steps) on 16 vCPUs (AMD EPYC), summing to 36 min.", "r²SCAN single point, 9 runs (spin-polarised): from 2.4 min (20 atoms, 648 k-points) to 13 min (60 atoms, 36 k-points, cell with vacuum) on 16 vCPUs, summing to 51 min.", "Together these used 25 vCPU-hours.", "These runs were for 6 cuts of its faces together."]}}